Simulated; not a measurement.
{"formula": "Ba2SeBr2", "space_group": "R-3m", "property": "band gap", "method": {"name": "HSE06, without phonons or spin–orbit coupling, but for the values that name the coupling", "program": "dft", "known_error": "In our tests on crystals other than halides to which it gave 4 to 6 eV, HSE06 missed 14 measured band gaps by 0.4 eV on average, nearly always too narrow, and 28 edges of absorption by as much, either way."}, "notes": ["The change that spin–orbit coupling makes to the gap is from HSE06 made self-consistent with it.", "Coordinates of k are in the reciprocal axes of the conventional cell."], "values": {"band_gap_eV": 4.07, "gap_type": "indirect", "valence_top_at": "Γ", "conduction_bottom_at": "zone-boundary point k = (0, 0.5, 1)", "least_direct_gap_eV": 4.26, "least_direct_gap_at": "zone-boundary point k = (0, 0.5, 1)", "band_gap_with_spin_orbit_eV": 3.93, "least_direct_gap_with_spin_orbit_eV": 4.15}, "structure": {"cell": {"a": 4.791, "c": 29.468}, "sites": [["Ba", "6c", 0, 0, 0.3968], ["Se", "3a", 0, 0, 0], ["Br", "6c", 0, 0, 0.2157]], "relaxed_in": "r²SCAN+rVV10", "starting_structure": "a calculated one from the Alexandria database"}, "ground_state": {"method": "r²SCAN+rVV10", "program": "dft", "energy_above_hull_meV_per_atom": 98, "band_gap_eV": 3.49, "magnetic_order": "none"}, "run_times": {"this_property": ["HSE06 single point (5 atoms, 32 k-points): 8 s on 16 vCPUs (Intel Xeon).", "r²SCAN+SOC single point with band energies (5 atoms, 32 k-points, with a search for the band edges over many further k-points): 6 s on 16 vCPUs (Intel Xeon).", "HSE06+SOC single point (5 atoms, 32 k-points): 41 s on 16 vCPUs (Intel Xeon).", "r²SCAN single point, 2 runs (5 atoms): 8 s (50 k-points) and 13 s (242 k-points) on 4 vCPUs (Intel Xeon).", "r²SCAN single point with band energies, 2 runs (5 atoms, 50 k-points): 11 s (bands at 34 k-points) and 16 s (bands at 57 k-points) on 4 vCPUs (Intel Xeon).", "Together these used 18 vCPU-minutes."]}}